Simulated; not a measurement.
{"formula": "BaScS2F", "space_group": "P4/mmm", "property": "Bader charges", "method": {"name": "r²SCAN, with Bader's analysis of the density", "program": "our DFT code", "known_error": "In our tests on over 100 crystals, our DFT code's and VASP's mean charges of an element differed by 0.01 e in the median, and by about 0.3 e at most, in perchlorates, where our DFT code's match a calculation with all the electrons."}, "notes": ["A Bader charge is not an oxidation state: in a salt it's usually smaller, and in an alloy it also counts how the atoms share the space.", "Our own script averages the atoms' charges, and gives any maximum of the density on a bond between two like atoms of a non-metal or metalloid to those atoms.", "The remaining notes are on the crystal's structure and ground state.", "The gap in r²SCAN is typically 20 to 30% too narrow, by our tests."], "structure": {"cell": {"a": 5.106, "c": 4.153}, "sites": [["Ba", "1a", 0, 0, 0], ["Sc", "1d", 0.5, 0.5, 0.5], ["S", "2e", 0, 0.5, 0.5], ["F", "1c", 0.5, 0.5, 0]], "relaxed_in": "r²SCAN", "starting_structure": "a calculated one from the Alexandria database"}, "values": {"mean_charges_e": {"Ba": 1.53, "Sc": 2.0, "S": -1.35, "F": -0.82}, "mean_basin_volumes_Å3": {"Ba": 25.9, "Sc": 9.5, "S": 29.2, "F": 14.5}}, "ground_state": {"method": "r²SCAN", "program": "our DFT code", "energy_above_hull_meV_per_atom": 0, "magnetic_order": "none"}, "run_times": {"this_property": ["Our DFT code, r²SCAN single point with Bader charges (5 atoms, 350 k-points): 6 s on 4 vCPUs (AMD EPYC)."]}}